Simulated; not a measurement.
{"formula": "Fe2SbS3", "space_group": "Pm", "property": "altermagnetism and spin splitting", "method": {"name": "r²SCAN", "program": "dft", "known_error": "Its classing of a given order agreed with a second analysis for all 137 antiferromagnets in our tests, so it is as sure as the calculated order and structure."}, "notes": ["The values leave out spin–orbit coupling.", "The remaining notes are on the crystal's structure and ground state.", "Without a U, r²SCAN can turn an insulating sulfide or selenide with moments into a metal, as r²SCAN did GaV₄S₈ in our tests, though most such metals had no gap in HSE06 either.", "r²SCAN can give a metal moments that are too large, or that the real one lacks, and can choose the wrong order."], "values": {"is_altermagnet": false, "largest_spin_moment_within_a_sphere_μB": 1.47}, "structure": {"cell": {"a": 4.976, "b": 3.368, "c": 5.758, "beta": 96.04}, "sites": [["Fe", "1a", 0, 0, 0], ["Fe", "1b", 0.4584, 0.5, 0.5345], ["Sb", "1a", 0.7802, 0, 0.3724], ["S", "1a", 0.1931, 0, 0.661], ["S", "1b", 0.2474, 0.5, 0.1655], ["S", "1b", 0.7223, 0.5, 0.8699]], "relaxed_in": "r²SCAN", "starting_structure": "a calculated one from the Open Quantum Materials Database"}, "ground_state": {"method": "r²SCAN", "program": "dft", "energy_above_hull_meV_per_atom": 146, "magnetic_order": "antiferromagnetic"}, "notes_on_the_results": {"notes": ["In the calculated order, spins are parallel out to 4.00 Å, and opposed in all of the Fe1–Fe2 pairs at 4.06 Å and in all at 4.62 Å. An element's sites are numbered as they come in the structure. The real crystal's pattern can be another.", "It isn't an altermagnet, since a translation takes one spin's atoms to the other's, which makes the two spins' bands the same at every k-point. None of the orders that were searched is one."]}}